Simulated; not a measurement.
{"formula": "Mg", "space_group": "P6_3/mmc", "property": "relaxed structure and ground state", "method": {"name": "SCAN", "program": "VASP 6.6.1", "in_general": "The crystal is relaxed with density functional theory in VASP, a plane-wave PAW code, using SCAN, a meta-GGA functional, with spin. DFT starts from a learned potential's guess (PET-MAD or PET-OMat) where that lies near the starting structure, and from the starting structure too where the guess goes far. A few collinear magnetic orders are tried wherever a moment survives, and the relaxation keeps the starting symmetry unless such an order lowers it. All this is at 0 K, for perfectly ordered crystals, without zero-point energy, spin–orbit coupling, a Hubbard U or long-range dispersion forces. VASP gives the energies, forces and stresses, and our own optimiser moves the atoms and the cell, with the stress corrected for the finite cutoff."}, "values": {"volume_Å3_per_atom": 22.5, "density_g_per_cm3": 1.79, "formation_energy_eV_per_atom": 0.0, "band_gap_eV": 0.0, "magnetic_order": "none"}, "structure": {"cell": {"a": 3.156, "c": 5.216}, "sites": [["Mg", "2c", "1/3", "2/3", 0.25]], "relaxed_in": "SCAN", "starting_structure": "a measured one from the Crystallography Open Database", "before_relaxation": {"space_group": "P6_3/mmc", "cell": {"a": 3.209, "c": 5.21}, "sites": [["Mg", "2c", "1/3", "2/3", 0.25]]}}, "measured": ["Measured at 298 K: a = 3.209 Å and c = 5.210 Å (Straumanis, Journal of Applied Physics, 1949; COD 9012001). The relaxed volume is 3.2% smaller."], "notes_on_the_results": {"notes": ["Relaxed Mg: space group P6_3/mmc, 2 atoms in the primitive cell, 22.50 Å³ per atom, 1.79 g/cm³", "Neighbours: Mg has 12 Mg (6 at 3.16 and 6 at 3.18 Å) [anticuboctahedron].", "Formation energy: 0.000 eV per atom, from hcp Mg (space group P6_3/mmc).", "Magnetism: no moments survive from a start with parallel spins.", "Band gap (SCAN): none, so it is a metal. The density of states at the Fermi level, averaged over about 0.1 eV, is 0.36 per eV per atom."]}, "run_times": {"this_calculation": ["VASP, SCAN single point (2 atoms, 144 k-points, spin-polarised, light settings): 24 s on 4 vCPUs (AMD EPYC).", "The learned potential PET-OMat, finite-difference Hessian to precondition DFT's relaxation, 2 runs (2 atoms): 9 s each on 4 vCPUs.", "VASP, SCAN relaxation (2 atoms, 1,352 k-points, 5 steps): 75 s on 4 vCPUs (AMD EPYC).", "VASP, SCAN relaxation (2 atoms, 3,179 k-points, 5 steps): 2.7 min on 16 vCPUs (AMD EPYC).", "VASP, SCAN single point with band energies (2 atoms, 1,176 k-points, bands at 218 k-points): 48 s on 4 vCPUs (Intel Xeon).", "Together these used 54 vCPU-minutes."]}}